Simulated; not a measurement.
{"formula": "SnO2", "space_group": "P4_2/mnm", "property": "phonon spectrum", "method": {"name": "harmonic phonons by finite displacements in r²SCAN", "program": "The DFT code for the forces and phonopy 4.13 for the interpolation, with our own scripts for the force constants and sums", "known_error": "In our tests of r²SCAN on insulators without moments, the highest optical frequency at Γ, without any longitudinal shift, was typically 1.3% from the measured one (91 crystals) and the entropy at 298 K 1.2% (62), with nine in ten within about 6 and 4%, but one soft polar mode was 30% too low."}, "notes": ["The force constants are from frozen waves at 7 distinct wavevectors, on a superlattice that is at least 11 Å across.", "The LO–TO splitting is from Born charges and ε∞ found by perturbation theory with r²SCAN.", "The sums over the modes are given whether or not the crystal survives to each temperature, and leave out anharmonicity and thermal expansion.", "An instability between the calculated wavevectors could be missed, as could a weak one to a uniform strain.", "The Debye temperature is that of a Debye spectrum with the same mean frequency, and can lie far from the usual one, which rests on the sound waves.", "The dispersion's lines are in the reciprocal axes of the conventional cell, and run from Γ up to the wave that doubles the primitive cell. A point with * is interpolated, which is least sure for the lowest branches, and can make a real mode imaginary. At ζ = 0 the longitudinal modes have their shift for that direction.", "The values leave out spin–orbit coupling.", "The remaining notes are on the crystal's structure and ground state.", "The gap of an oxide of Zn, Cd, In or tetravalent Sn in r²SCAN is often half the real one."], "values": {"has_imaginary_modes": false, "highest_frequency_cm-1": 764, "optical_frequencies_at_gamma_cm-1": [119, 151, 241, 241, 284, 284, 372, 460, 466, 466, 563, 598, 598, 625, 764], "frequencies_at_zone_boundary_cm-1": {"M": [83, 83, 121, 121, 226, 226, 252, 252, 365, 365, 470, 470, 515, 515, 602, 602, 749, 749], "A": [105, 105, 204, 204, 241, 241, 264, 264, 308, 308, 520, 520, 566, 566, 570, 570, 720, 720], "X": [113, 113, 158, 158, 193, 193, 243, 243, 355, 355, 452, 452, 528, 528, 600, 600, 760, 760], "R": [127, 127, 162, 162, 253, 253, 264, 264, 328, 328, 489, 489, 555, 555, 641, 641, 706, 706], "Z": [136, 136, 188, 188, 267, 267, 277, 277, 299, 299, 553, 553, 572, 572, 605, 605, 701, 701]}, "dispersion_cm-1": {"(ζ, 0, 0)": {"ζ = 0": [0, 0, 0, 119, 151, 241, 270, 284, 353, 372, 460, 466, 466, 563, 598, 625, 743, 764], "ζ = 1/8*": [32, 47, 54, 128, 149, 241, 266, 278, 352, 371, 452, 465, 478, 560, 598, 621, 746, 763], "ζ = 1/4*": [62, 92, 105, 143, 148, 238, 257, 264, 352, 367, 448, 462, 495, 553, 597, 613, 752, 763], "ζ = 3/8*": [90, 131, 131, 152, 165, 224, 246, 249, 352, 361, 448, 458, 512, 542, 598, 605, 757, 762], "ζ = 1/2": [113, 113, 158, 158, 193, 193, 243, 243, 355, 355, 452, 452, 528, 528, 600, 600, 760, 760]}, "(ζ, ζ, 0)": {"ζ = 0": [0, 0, 0, 119, 151, 241, 270, 284, 353, 372, 460, 466, 466, 563, 598, 625, 743, 764], "ζ = 1/8*": [28, 44, 95, 137, 147, 243, 252, 282, 352, 370, 449, 467, 483, 558, 599, 618, 745, 764], "ζ = 1/4*": [55, 83, 137, 172, 173, 201, 247, 274, 354, 366, 449, 469, 500, 544, 602, 607, 747, 762], "ζ = 3/8*": [75, 111, 126, 129, 208, 216, 250, 262, 360, 364, 461, 470, 511, 526, 602, 602, 748, 754], "ζ = 1/2": [83, 83, 121, 121, 226, 226, 252, 252, 365, 365, 470, 470, 515, 515, 602, 602, 749, 749]}, "(0, 0, ζ)": {"ζ = 0": [0, 0, 0, 119, 151, 241, 241, 284, 284, 372, 466, 466, 563, 598, 598, 625, 683, 764], "ζ = 1/8*": [49, 49, 104, 136, 182, 237, 237, 278, 278, 367, 482, 482, 569, 594, 594, 624, 681, 760], "ζ = 1/4*": [91, 91, 177, 195, 224, 224, 242, 268, 268, 350, 515, 515, 580, 585, 585, 625, 676, 749], "ζ = 3/8*": [122, 122, 202, 202, 227, 264, 266, 266, 289, 319, 542, 542, 576, 576, 591, 619, 680, 728], "ζ = 1/2": [136, 136, 188, 188, 267, 267, 277, 277, 299, 299, 553, 553, 572, 572, 605, 605, 701, 701]}}, "density_of_states": {"bin_width_cm-1": 40, "percent_of_modes": [0, 1, 5, 8, 9, 6, 14, 6, 4, 1, 0, 3, 9, 9, 5, 7, 2, 4, 7, 1]}, "mean_frequency_cm-1": 385, "mean_frequency_by_element_cm-1": {"Sn": 214, "O": 471}, "debye_temperature_of_the_mean_frequency_K": 739, "widest_gap_cm-1": 75, "branch_groups": [{"branches": 10, "range_cm-1": [0, 372], "kinetic_energy_percent": {"Sn": 57, "O": 43}}, {"branches": 8, "range_cm-1": [447, 764], "kinetic_energy_percent": {"O": 96}}], "zero_point_energy_meV_per_atom": 71.6, "vibrational_free_energy_meV_per_atom": {"50 K": 72, "100 K": 70, "200 K": 63, "298 K": 48, "600 K": -32, "1000 K": -192}, "vibrational_entropy_J_per_K_mol_atoms": {"50 K": 0.8, "100 K": 3.8, "200 K": 11.1, "298 K": 17.6, "600 K": 32.3, "1000 K": 44.3}, "isochoric_heat_capacity_J_per_K_mol_atoms": {"50 K": 2.1, "100 K": 7.0, "200 K": 14.2, "298 K": 18.4, "600 K": 22.9, "1000 K": 24.2}, "isochoric_specific_heat_at_298_K_J_per_g_K": 0.366, "mean_on_site_force_constant_N_per_m": {"Sn": 418, "O": 241}, "rms_displacement_along_one_axis_at_298_K_Å": {"Sn": 0.054, "O": 0.074}, "rms_displacement_along_one_axis_at_0_K_Å": {"Sn": 0.029, "O": 0.053}, "rms_displacement_by_axis_at_298_K_Å": {"Sn": {"c": 0.048, "perpendicular to c": 0.057}, "O": {"c": 0.062, "perpendicular to c": 0.079}}}, "measured": ["The measured highest zone-centre phonon that isn't an LO mode is 781 cm⁻¹ (quoted by Casali et al., Journal of Physics: Condensed Matter, 2013).", "A measured frequency includes anharmonicity, which a harmonic one leaves out, and a mode that the measurement doesn't see can lie higher.", "Measured: Debye temperature 570 K.", "Measured: Debye temperature 563 K (rutile).", "Measured: heat capacity 52.59 J/(mol K) (cassiterite, 298 K).", "Measured: heat capacity 52.6 J/(mol K) (tetragonal, 298 K).", "Measured: highest zone-centre phonon 773 cm⁻¹ (rutile (cassiterite), Raman).", "Measured: highest zone-centre phonon 779.5 cm⁻¹ (rutile, powder, 80 K, Raman spectroscopy).", "Measured: standard entropy 49.04 J/(mol K), or 16.35 J/(K·mol of atoms) (298.15 K).", "Measured: standard entropy 49 J/(mol K) (tetragonal, 298.15 K).", "Measured: standard entropy 49 J/(mol K), or 16.3 J/(K·mol of atoms) (298 K)."], "structure": {"cell": {"a": 4.76, "c": 3.201}, "sites": [["Sn", "2a", 0, 0, 0], ["O", "4f", 0.3059, 0.3059, 0]], "relaxed_in": "r²SCAN", "starting_structure": "a calculated one from the Materials Project"}, "ground_state": {"method": "r²SCAN", "program": "dft", "energy_above_hull_meV_per_atom": 0, "magnetic_order": "none"}, "notes_on_the_results": {"notes": ["The optical frequencies at Γ are without the shift of the longitudinal modes, which takes none above the highest.", "The zone's boundary is listed only where a wave doubles the cell. The softest mode there has 90% of its kinetic energy on Sn, and moves the atoms mostly perpendicular to c. Sn moves furthest.", "The remaining notes are on the crystal's structure and ground state.", "The crystal's relaxation began in space group Pnnm with 6 atoms in the primitive cell, and ended within 0.03 Å of the higher symmetry of space group P4_2/mnm."]}, "run_times": {"this_property": ["r²SCAN single point, 5 runs (6 atoms, 432 k-points): 5 to 17 s each on 4 vCPUs (AMD EPYC), summing to 72 s.", "r²SCAN single point, 18 runs: from 7 s (12 atoms, 216 k-points) to 17 s (24 atoms, 108 k-points) on 16 vCPUs (AMD EPYC), summing to 3.4 min.", "r²SCAN DFPT permittivity and Born charges with their ground state (6 atoms, 192 k-points, further k-points of its own for the field's response): 25 s on 4 vCPUs (AMD EPYC).", "phonopy, phonon spectrum and thermal properties from given force constants (6 atoms): 2 s on 4 vCPUs (Intel Xeon).", "phonopy, phonon density of states from given force constants (6 atoms): 1 s on 4 vCPUs (Intel Xeon).", "phonopy, phonon dispersion from given force constants (6 atoms): 1 s on 4 vCPUs (Intel Xeon).", "Together these used 61 vCPU-minutes."]}}